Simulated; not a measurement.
{"formula": "Ba2RhPt4Sb3", "space_group": "P-4m2", "property": "relaxed structure and formation energy", "method": {"name": "r²SCAN", "program": "our DFT code", "known_error": "On compounds other than oxides and halides in our tests, it missed measured formation enthalpies by 0.06 eV per atom and volumes by 1.6% on average. Its competing phases and elements may have used any of our builds. Put on one zero, their energies agreed within 0.13 meV per atom in nine of ten, but about one magnetic run in fifty ended in another state."}, "notes": ["A learned potential took the relaxation's first steps, and DFT finished it. No distortion of lower symmetry was looked for, except any that an order of spins or orbitals brings, so the crystal may be unstable against one.", "The values with spin–orbit coupling rest on a further run, with no atom moved and the spins started along c. All the others leave it out. In our tests on six compounds, our DFT code and VASP differed by 0.01 eV per atom on average in the coupling's effect on the formation energy.", "The hull is built from a list of measured and predicted phases of these elements, in the same method. Most of those were relaxed by a learned potential and then loosely by DFT, which in a few left the potential's cell as it was.", "In our tests the cohesive energies of 22 transition metals missed by 0.4 eV per atom on average, and a compound carries its elements' errors in proportion.", "The states at the Fermi level are averaged over about 0.1 eV.", "A label such as Pt1 counts that element's sites, in the structure's order.", "The formation energy is relative to bcc Ba, fcc Rh, fcc Pt and rhombohedral Sb.", "Our list of phases has no other structure of this formula, so none was compared.", "The magnetic orders were compared without spin–orbit coupling, which is strong on Rh, and can change which is lowest.", "r²SCAN can give a metal moments that are too large, or that the real one lacks, and can choose the wrong order."], "values": {"formation_energy_eV_per_atom": -0.72, "energy_above_hull_meV_per_atom": 95, "cohesive_energy_eV_per_atom": 4.71, "band_gap_eV": 0.0, "states_at_fermi_level_per_eV_per_atom": 0.58, "unenhanced_sommerfeld_coefficient_mJ_per_K2_per_mol_of_atoms": 1.37, "density_g_per_cm3": 10.84, "volume_Å3_per_atom": 23.34, "magnetic_order": "ferromagnetic", "kind_of_order_is_decided_in_this_method": true, "net_moment_μB_per_formula_unit": 1.34, "formation_energy_with_spin_orbit_eV_per_atom": -0.694, "band_gap_with_spin_orbit_eV": 0.0, "states_at_fermi_level_with_spin_orbit_per_eV_per_atom": 0.6, "dimensions_of_bonding": 3, "is_polar": false, "nearest_neighbours_Å": {"Pt–Sb": 2.66, "Rh–Pt": 2.66, "Ba–Rh": 3.5}, "neighbours": {"Ba": "2 Rh at 3.50 Å, 6 Sb (2 at 3.50 and 4 at 3.59 Å) and 9 Pt (4 at 3.57, 4 at 3.59 and 1 at 3.84 Å) [1 more Sb at 4.02 Å]", "Rh": "4 Pt at 2.66 Å, 4 Sb at 3.33 Å and 4 Ba at 3.50 Å", "Pt1 and Pt2": "4 Sb at 2.70 Å, 4 Pt at 3.33 Å and 4 Ba at 3.57 Å", "Pt3": "2 Rh at 2.66 Å, 3 Sb (2 at 2.66 and 1 at 2.70 Å) and 5 Ba (4 at 3.59 and 1 at 3.84 Å)", "Sb1": "4 Pt at 2.66 Å, 4 Rh at 3.33 Å and 4 Ba at 3.50 Å", "Sb2": "5 Pt at 2.70 Å and 4 Ba at 3.59 Å [1 more Ba at 4.02 Å]"}, "lowest_mixture_of_other_formulas": [{"formula": "BaPt2Sb2", "space_group": "C2/m", "share_of_atoms": 0.333, "formation_energy_eV_per_atom": -0.897, "structure_is_from": "our own calculations"}, {"formula": "BaPtSb", "space_group": "P-6m2", "share_of_atoms": 0.3, "formation_energy_eV_per_atom": -1.094, "structure_is_from": "the Materials Project"}, {"formula": "BaPt5", "space_group": "P6/mmm", "share_of_atoms": 0.2, "formation_energy_eV_per_atom": -0.566, "structure_is_from": "the Materials Project"}, {"formula": "Rh3Sb2", "space_group": "Cmcm", "share_of_atoms": 0.167, "formation_energy_eV_per_atom": -0.449, "structure_is_from": "our own calculations"}], "energy_above_that_mixture_meV_per_atom": 95}, "structure": {"cell": {"a": 4.703, "c": 10.55}, "sites": [["Ba", "2g", 0, 0.5, 0.2456], ["Rh", "1a", 0, 0, 0], ["Pt", "1c", 0.5, 0.5, 0.5], ["Pt", "1d", 0, 0, 0.5], ["Pt", "2g", 0, 0.5, 0.8817], ["Sb", "1b", 0.5, 0.5, 0], ["Sb", "2g", 0, 0.5, 0.6262]], "relaxed_in": "r²SCAN", "before_relaxation": {"source": "a calculated one from the Alexandria database", "space_group": "P-4m2", "cell": {"a": 4.73, "c": 10.643}, "sites": [["Ba", "2g", 0, 0.5, 0.2452], ["Rh", "1a", 0, 0, 0], ["Pt", "1c", 0.5, 0.5, 0.5], ["Pt", "1d", 0, 0, 0.5], ["Pt", "2g", 0, 0.5, 0.8801], ["Sb", "1b", 0.5, 0.5, 0], ["Sb", "2g", 0, 0.5, 0.6262]]}}, "run_times": {"relaxation_and_ground_state": ["The learned potential PET-MAD, first guess at the structure, which DFT may not use (10 atoms): 10 s on 4 vCPUs (Intel Xeon).", "Our DFT code, r²SCAN single point, 6 runs (10 atoms): from 18 s (196 k-points, light settings) to 41 s (256 k-points, spin-polarised, light settings) on 4 vCPUs (Intel Xeon), summing to 3.4 min.", "Our DFT code, r²SCAN single point, 7 runs (spin-polarised): from 26 s (10 atoms, 384 k-points) to 2.7 min (40 atoms, 64 k-points, light settings) on 16 vCPUs (Intel Xeon), summing to 7.8 min.", "Our DFT code, r²SCAN relaxation (10 atoms, 192 k-points, spin-polarised, 5 steps): 24 s on 16 vCPUs (Intel Xeon).", "Our DFT code, r²SCAN single point, 2 runs (20 atoms, spin-polarised, light settings): 2.4 min (108 k-points) and 2.8 min (100 k-points) on 16 vCPUs (Intel Xeon).", "Our DFT code, r²SCAN single point with band energies (10 atoms, 512 k-points, bands at 121 k-points, spin-polarised): 65 s on 16 vCPUs (Intel Xeon).", "Our DFT code, r²SCAN single point with density of states (10 atoms, 72 k-points, 576-point k-mesh for the density of states, spin-polarised): 23 s on 16 vCPUs (Intel Xeon).", "Our DFT code, r²SCAN+SOC single point with density of states (10 atoms, 72 k-points, 576-point k-mesh for the density of states): 55 s on 16 vCPUs (Intel Xeon).", "Together these used 4.5 vCPU-hours."]}}